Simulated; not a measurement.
{"formula": "ThIr", "space_group": "Cmcm", "property": "plasma frequency and Fermi velocity", "method": {"name": "r²SCAN", "program": "The DFT code and BoltzTraP2 26.3.1", "known_error": "In our tests on 28 metals, its plasma frequencies missed the measured ones by 13% in the median and were mostly too high, most of all in the magnets Fe and FeSn, at 1.7 and 2.6 times the measured."}, "notes": ["BoltzTraP2 interpolated the bands from 904 irreducible k-points. The sums over the Fermi surface are at 300 K, without spin–orbit coupling. The plasma frequency is Drude's, unscreened. All electrons are taken to have one mean free path λ, which isn't calculated. Correlations that make electrons heavier are left out."], "caution": "The crystal's structure or ground state is in some doubt; see the notes after the results.", "values": {"plasma_frequency_eV": 5.66, "rms_fermi_velocity_1e5_m_per_s": 6.96, "resistivity_times_mean_free_path_1e-16_ohm_m2": 11.3, "lowest_plasma_frequency_eV": 4.96, "highest_plasma_frequency_eV": 6.27, "resistivity_times_mean_free_path_along_best_axis_1e-16_ohm_m2": 9.25, "resistivity_times_mean_free_path_along_worst_axis_1e-16_ohm_m2": 14.3}, "structure": {"cell": {"a": 3.917, "b": 11.468, "c": 4.177}, "sites": [["Th", "4c", 0, 0.1365, 0.25], ["Ir", "4c", 0, 0.4018, 0.25]], "relaxed_in": "r²SCAN", "starting_structure": "a calculated one from the Materials Project"}, "ground_state": {"method": "r²SCAN", "program": "dft", "energy_above_hull_meV_per_atom": 0, "magnetic_order": "none"}, "notes_on_the_results": {"notes": ["The plasma frequency is 6.27 eV along c, 5.68 along a and 4.96 along b, with a root mean square of 5.66. On their own k-mesh, these sums have 0.59 states per eV and atom at the Fermi level.", "The resistivity times λ is 9.25 × 10⁻¹⁶ Ω m² along c, 11.3 along a and 14.3 along b, with a harmonic mean of 11.3.", "The remaining notes are on the crystal's structure and ground state.", "Learned potentials relaxed some other structures of this formula and put them higher, and DFT didn't calculate them, so one may still be lower."]}, "run_times": {"this_property": ["r²SCAN single point with band energies, 4 runs (4 atoms, 480 k-points): from 12 s (bands at 136 k-points) to 21 s (bands at 320 k-points) on 4 vCPUs (AMD EPYC), summing to 69 s.", "r²SCAN single point with band energies (4 atoms, 480 k-points, bands at 904 k-points): 12 s on 16 vCPUs (AMD EPYC).", "BoltzTraP2, band interpolation and Boltzmann transport, 3 runs (4 atoms, 4 bands): from 9 s (136 irreducible k-points) to 14 s (904 irreducible k-points) on 4 vCPUs (AMD EPYC), summing to 34 s.", "Together these used 10 vCPU-minutes."]}}